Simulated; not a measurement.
{"formula": "CsSbS2", "space_group": "P2_1/c", "property": "the gap in a hybrid made for molecules, with unscreened exchange at long range", "method": {"name": "a long-range corrected hybrid, starting from the crystal as relaxed in r²SCAN+rVV10", "program": "dft", "settings": {"hybrid": "LC-wPBE"}, "run_in": "LC-ωPBE", "as_run": ["The DFT code calculated the crystal as relaxed in r²SCAN+rVV10, with no atom moved, in LC-ωPBE, which has no exact exchange at short range and 100% at long range, on PBE."], "in_general": "CAM-B3LYP (Yanai et al., 2004) and LC-ωPBE (Vydrov and Scuseria, 2006) lack a crystal's screening. Spin–orbit coupling and zero-point motion are left out. Allowing for those, in our tests CAM-B3LYP's gaps were 1 to 3 eV too wide in semiconductors and main-group oxides, and LC-ωPBE's 4 to 5, reaching 5 and 7 with partly filled d shells. CAM-B3LYP was within about 1 eV in alkali halides and alkaline-earth fluorides. The DFT code gives the levels and the moments. Our own scripts find the band edges, taking levels between the k-mesh's points from a like hybrid of shorter range."}, "notes": ["The DFT code calculated the crystal as relaxed in r²SCAN+rVV10, with no atom moved, in LC-ωPBE, which has no exact exchange at short range and 100% at long range, on PBE."], "structure": {"cell": {"a": 7.539, "b": 9.802, "c": 7.121, "beta": 102.32}, "sites": [["Cs", "4e", 0.1564, 0.0688, 0.2896], ["Sb", "4e", 0.4059, 0.6675, 0.3617], ["S", "4e", 0.1849, 0.7452, 0.547], ["S", "4e", 0.3174, 0.0655, 0.8019]], "relaxed_in": "r²SCAN+rVV10", "starting_structure": "a measured one from the Crystallography Open Database"}, "values": {"band_gap_by_LC-ωPBE_in_eV": 7.24}, "notes_on_the_results": {"notes": ["Band gap (LC-ωPBE): 7.24 eV, indirect, from the zone-boundary point k = (0.5, 0.5, 0) to the zone-boundary point k = (0.5, 0, 0). The least direct gap is 7.32 eV, at a point near k = (0.5, 0.25, 0). r²SCAN+rVV10's own gap is 2.15 eV, from a point near k = (0.05, 0, 0.34) to a point near k = (0.33, 0, 0), and its least direct gap is 2.33 eV. Here k is in the reciprocal axes of the conventional cell."]}, "run_times": {"this_calculation": ["LC-ωPBE single point (16 atoms, 20 k-points): 1.8 min on 16 vCPUs (AMD EPYC).", "The DFT code, double-range-separated hybrid single point with band energies (16 atoms, 20 k-points, bands at 10 k-points): 4.7 min on 16 vCPUs (AMD EPYC).", "Together these used 1.7 vCPU-hours."]}}